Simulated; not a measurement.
{"formula": "MnRh6Pt", "space_group": "P4/mmm", "property": "magnetic moments under pressure", "method": {"name": "r²SCAN, from cells of slightly less and more volume with the shape and atoms relaxed, at 0 K", "program": "dft", "known_error": "In our tests of r²SCAN on three strongly magnetic metals, the net moment's fall with pressure was within 12% of the measured one in two of them, but three times too small in YFe₂, and in 29 crystals whose d ln m/d ln V was 1 or more, another meta-GGA found no magnetic order in half, and typically differed by a factor of two in the rest."}, "notes": ["The values leave out spin–orbit coupling.", "The remaining notes are on the crystal's structure and ground state.", "r²SCAN can give a metal moments that are too large, or that the real one lacks, and can choose the wrong order."], "values": {"log_moment_slope_with_log_volume": 0.82, "hydrostatic_bulk_modulus_GPa": 247}, "structure": {"cell": {"a": 5.397, "c": 3.825}, "sites": [["Mn", "1a", 0, 0, 0], ["Rh", "2f", 0, 0.5, 0], ["Rh", "4k", 0.2476, 0.2476, 0.5], ["Pt", "1c", 0.5, 0.5, 0]], "relaxed_in": "r²SCAN", "starting_structure": "a calculated one from the Alexandria database"}, "ground_state": {"method": "r²SCAN", "program": "dft", "energy_above_hull_meV_per_atom": 76, "magnetic_order": "antiferromagnetic"}, "notes_on_the_results": {"notes": ["With 2% less and more volume (steps of 0.02 in ln V), and the shape and atoms relaxed, in the same magnetic order, the pressure changes by +5.18 and −4.68 GPa, which is a bulk modulus of 247 GPa. Each 1% of volume changes a by 0.32% and c by 0.35%.", "The integral of the spin density's size, which is 0.60 μB per atom, changes by −1.68% when squeezed and by +1.59% when stretched, so d ln m/d ln V is 0.82."]}, "run_times": {"this_property": ["r²SCAN relaxation in a fixed cell, 5 runs (16 atoms, 400 k-points, spin-polarised): from 29 s (1 step) to 75 s (3 steps) on 16 vCPUs (Intel Xeon), summing to 4.2 min."]}}